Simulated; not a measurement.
{"formula": "C14H10CuN6O4", "space_group": "Cc", "property": "refractive index and optical absorption", "method": {"name": "r²SCAN+rVV10 by independent particles, moved to HSE06's gap, without excitons, local fields, phonons or spin–orbit coupling", "program": "dft", "known_error": "We have no test on magnets, and in our tests on 54 other crystals with direct gaps over 1.2 eV, it missed the refractive index measured below the gap by 3% on average."}, "notes": ["The onsets share the error of HSE06's gap. In our tests on nine magnetic oxides of copper, HSE06's gap was always wider than the measured one, by 1.4 eV on average.", "The remaining notes are on the crystal's structure and ground state.", "r²SCAN binds monovalent Cu in oxides too weakly against divalent Cu and the metal, by about 0.1 eV for each Cu atom in our test against measurement. So it makes Cu₂O unstable against CuO and Cu, though the real one is stable.", "Without a U, the gap in r²SCAN+rVV10 of a compound with moments on an open d shell can be several times too narrow.", "r²SCAN+rVV10 can choose the wrong magnetic order, or give one to a crystal that really has none."], "caution": "Some of these results are doubtful; see the notes after them.", "values": {"refractive_index_at_long_wavelengths": 1.67, "electronic_permittivity": 2.8, "refractive_index_at_589_nm": 1.7, "refractive_index_at_589_nm_by_polarisation": {"at 15° from a": 1.66, "along b": 1.68, "at 34° from c": 1.77}, "birefringence_at_long_wavelengths": 0.103, "birefringence_at_589_nm": 0.109, "abbe_number": 34, "onset_of_direct_absorption_at_1_per_μm_eV": 3.91, "onset_above_band_gap_eV": 0.0, "onset_of_direct_absorption_at_10_per_μm_eV": 3.95, "direct_absorption_at_589_nm_per_μm": 0, "efficiency_of_an_ideal_solar_cell_0.5_μm_thick_by_direct_absorption_percent": 0.1}, "structure": {"cell": {"a": 14.122, "b": 12.109, "c": 9.25, "beta": 108.4}, "sites": [["Cu", "4a", 0, 0.1281, 0.0005], ["C", "4a", 0.0075, 0.3915, 0.2034], ["C", "4a", 0.0408, 0.039, 0.3153], ["C", "4a", 0.0783, 0.2495, 0.6878], ["C", "4a", 0.1207, 0.3016, 0.591], ["C", "4a", 0.1271, 0.2621, 0.844], ["C", "4a", 0.2081, 0.3661, 0.6452], ["C", "4a", 0.2152, 0.3247, 0.8972], ["C", "4a", 0.2572, 0.3791, 0.799], ["C", "4a", 0.32, 0.0075, 0.1062], ["C", "4a", 0.3326, 0.0954, 0.5463], ["C", "4a", 0.4031, 0.05, 0.2147], ["C", "4a", 0.4239, 0.1524, 0.5932], ["C", "4a", 0.4462, 0.4857, 0.2026], ["C", "4a", 0.4949, 0.0073, 0.7631], ["O", "4a", 0.0715, 0.0015, 0.4491], ["O", "4a", 0.0803, 0.1159, 0.2648], ["O", "4a", 0.4061, 0.4091, 0.2532], ["O", "4a", 0.4153, 0.4784, 0.5683], ["N", "4a", 0.1059, 0.2251, 0.9705], ["N", "4a", 0.1747, 0.2592, 0.0933], ["N", "4a", 0.2403, 0.3188, 0.0516], ["N", "4a", 0.2712, 0.1621, 0.439], ["N", "4a", 0.3181, 0.2529, 0.4193], ["N", "4a", 0.4099, 0.2485, 0.5111], ["H", "4a", 0.01, 0.2027, 0.645], ["H", "4a", 0.0573, 0.4701, 0.8497], ["H", "4a", 0.0781, 0.3481, 0.2378], ["H", "4a", 0.0852, 0.2933, 0.4694], ["H", "4a", 0.197, 0.1494, 0.3727], ["H", "4a", 0.238, 0.4057, 0.5638], ["H", "4a", 0.2489, 0.05, 0.0702], ["H", "4a", 0.3016, 0.3533, 0.1345], ["H", "4a", 0.3228, 0.4302, 0.8429], ["H", "4a", 0.3983, 0.1302, 0.2637]], "relaxed_in": "r²SCAN+rVV10", "starting_structure": "a measured one from the Crystallography Open Database"}, "ground_state": {"method": "r²SCAN+rVV10", "program": "dft", "energy_above_hull_meV_per_atom": 262, "magnetic_order": "ferromagnetic", "kind_of_order_is_decided_in_this_method": false}, "notes_on_the_results": {"notes": ["Every transition is moved up by 2.72 eV, which makes the least direct gap 3.91 eV, as in HSE06. That is also its band gap.", "The transition across r²SCAN+rVV10's least direct gap, at Γ, is weak: its Kane energy 2|p|²/m is 0.17 eV, as a mean over polarisations. The first transition at that point whose mean Kane energy is 1 eV or more lies 2.66 eV higher. But absorption is strong just above that gap, so the transition across the least direct gap doesn't describe the edge.", "Some polarisation reaches 1 per μm at 3.91 eV, but from 4.72 to 5.01 eV none does, and only at 6.30 eV do they all. The first polarisation lies at 3° from c and the last nearly perpendicular to the ab plane, 8° apart. In between, the strongest absorption falls back to 0.00 per μm, at 4.84 eV.", "Up to 11 eV, the mean ε₂, smoothed by 0.1 eV, has peaks of 5.6 at 7.0 eV and 4.2 at 8.2 eV.", "The shift exceeds the gap that it corrects, so the strength of the absorption near the edge is uncertain. Where that absorption is strong, the index is uncertain too, even at long wavelengths. In a magnet one shift for all transitions is crude, and those within an ion's own shell, which colour many such crystals, are missing. Local fields would lower the index and the absorption most for light polarised perpendicular to its chains.", "A weaker band lies below the main absorption, and the onset at 1 per μm may be either's.", "The remaining notes are on the crystal's structure and ground state.", "The magnetic order is undecided, since the lowest states are too close to rank with confidence."]}, "run_times": {"this_property": ["HSE06 single point with band energies (70 atoms, 12 k-points, bands at 3 k-points, spin-polarised): 95 s on 32 vCPUs (AMD EPYC).", "r²SCAN+rVV10 single point with independent-particle optics (70 atoms, 48 k-points, 24-point k-mesh for the optics, 316 bands, k·p interpolation between the k-points, spin-polarised): 3.1 min on 16 vCPUs (AMD EPYC).", "r²SCAN+rVV10 single point with independent-particle optics (70 atoms, 48 k-points, 1 k-point for the optics, 85 empty bands, spin-polarised): 3.6 min on 16 vCPUs (AMD EPYC).", "Together these used 2.6 vCPU-hours."]}}